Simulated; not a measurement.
{"formula": "Cs2Ag2SnS4", "space_group": "P4_2/mcm", "property": "electric field gradients and quadrupole couplings", "method": {"name": "r²SCAN+rVV10", "program": "dft", "known_error": "In our tests on 74 crystals, 83 quadrupole couplings of various elements lay typically 10% from the measured ones, and within 25% four times in five, though small ones can be far off."}, "notes": ["The gradients are for atoms at rest. Vzz is the tensor's principal value of largest size. A coupling is the size of eQVzz/h, for the isotope's tabulated quadrupole moment Q (Stone, IAEA, INDC(NDS)-0833, 2021).", "Spin–orbit coupling is left out, which can move the gradients at and beside Sn. In our tests it moved some heavy elements' by next to nothing, and Bi's in Bi₂Se₃ by over half.", "The remaining notes are on the crystal's structure and ground state.", "r²SCAN+rVV10 puts Cu's and Ag's filled d levels too high, so such a compound's gap is typically 0.6 to 1.1 eV too narrow, and can close."], "caution": "Some of these results are doubtful; see the notes after them.", "values": {"sites": {"Cs": {"Vzz_1e21_V_per_m2": 0.7, "asymmetry": 0.9, "isotope": "133Cs", "quadrupole_coupling_size_MHz": 0.058, "highest_NQR_line_MHz": 0.011}, "Ag": {"Vzz_1e21_V_per_m2": 2.47, "asymmetry": 0.32}, "Sn": {"Vzz_1e21_V_per_m2": -1.71, "asymmetry": 0.0}, "S": {"Vzz_1e21_V_per_m2": 10.6, "asymmetry": 0.7, "Vzz_axis": "towards a neighbouring Sn", "isotope": "33S", "quadrupole_coupling_size_MHz": 17.7, "highest_NQR_line_MHz": 9.56}}}, "structure": {"cell": {"a": 6.288, "c": 13.304}, "sites": [["Cs", "4i", 0.2674, 0.2674, 0], ["Ag", "4e", 0, 0.5, 0.25], ["Sn", "2b", 0, 0, 0.25], ["S", "8o", 0.2223, 0.2223, 0.3539]], "relaxed_in": "r²SCAN+rVV10", "starting_structure": "a calculated one from the Open Quantum Materials Database"}, "ground_state": {"method": "r²SCAN+rVV10", "program": "dft", "energy_above_hull_meV_per_atom": 57, "magnetic_order": "none"}, "notes_on_the_results": {"notes": ["By Löwdin's projections, S's p orbital along the axis of Vzz holds 1.37 electrons, and the two across it 1.70 each on average. These counts move charge from anions to cations, so they compare only between sites with like neighbours, and to about 0.03 electron. In our tests such counts followed large changes of a gradient, but not always those of about 10%.", "Where the asymmetry is near 1, Vzz's sign and axis say little.", "The remaining notes are on the crystal's structure and ground state.", "The crystal lies 57 meV per atom above another structure of this formula, one from our own calculations in space group Fddd."]}, "run_times": {"this_property": ["r²SCAN+rVV10 single point with electric field gradients (18 atoms, 72 k-points): 71 s on 4 vCPUs (Intel Xeon).", "r²SCAN+rVV10 single point (18 atoms, 72 k-points): 59 s on 4 vCPUs (Intel Xeon).", "Together these used 8.7 vCPU-minutes."]}}